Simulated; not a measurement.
{"formula": "SrMgCr(PO4)2", "space_group": "P-1", "property": "electronic permittivity and Born charges", "method": {"name": "HSE06 perturbation theory, with the ions held, on the structure from r²SCAN+U (U = 1 eV on Cr), in its magnetic order", "program": "dft", "known_error": "In our tests of HSE06 on 15 magnetic insulators, beside four in which it gave no value or didn't finish, the electronic permittivity was typically 6% from the measured one, and no crystal's mean error was much over 10%, except in two compounds of Eu, whose values were 20 and 51% too high."}, "notes": ["The indices and the reflectance, at normal incidence, hold well below the gap and above the vibrations, and the polarisability is by Clausius and Mossotti's relation. A single permittivity is a mean over directions, and the single index and the reflectance follow from the mean electronic permittivity. The principal indices are listed lowest first, and the birefringence is their spread.", "Tensors have x along a and y in the plane of a and b, and a Born tensor is that of the atom at its site's listed position, with a row for each direction of the field. An element's sites are numbered in the structure's order.", "The structure's stability wasn't tested in HSE06.", "The remaining notes are on the crystal's structure and ground state.", "In our tests on oxides, the gap in r²SCAN with a U missed measured ones by 0.5 eV on average, and was about as often too wide as too narrow.", "r²SCAN+U can choose the wrong magnetic order, or give one to a crystal that really has none."], "structure": {"cell": {"a": 5.649, "b": 6.592, "c": 9.251, "alpha": 109.32, "beta": 102.17, "gamma": 98.69}, "sites": [["Sr", "2i", 0.2341, 0.2033, 0.4415], ["Mg", "2i", 0.5052, 0.4187, 0.1485], ["Cr", "2i", 0.1392, 0.8537, 0.0441], ["P", "2i", 0.1165, 0.5781, 0.2614], ["P", "2i", 0.3402, 0.0246, 0.7951], ["O", "2i", 0.121, 0.9311, 0.8486], ["O", "2i", 0.1303, 0.411, 0.0997], ["O", "2i", 0.1352, 0.4777, 0.7043], ["O", "2i", 0.1593, 0.8086, 0.2539], ["O", "2i", 0.2488, 0.9895, 0.6208], ["O", "2i", 0.3407, 0.5581, 0.3797], ["O", "2i", 0.4544, 0.1069, 0.1773], ["O", "2i", 0.4554, 0.2731, 0.904]], "relaxed_in": "r²SCAN+U (U = 1 eV on Cr)", "starting_structure": "a calculated one from the Materials Project"}, "values": {"electronic_permittivity": 2.85, "refractive_index": 1.69, "principal_refractive_indices": [1.67, 1.69, 1.704], "birefringence": 0.033, "reflectance_below_the_gap": 0.065, "electronic_polarisability_Å3_per_formula_unit": 14.0, "electronic_permittivity_tensor": [[2.88, 0, 0.03], [0, 2.83, -0.03], [0.03, -0.03, 2.83]], "born_charges_e": [{"site": "Sr", "mean": 2.63, "tensor": [[2.41, 0.08, 0.03], [0.08, 2.56, 0.09], [0.13, 0, 2.91]]}, {"site": "Mg", "mean": 2.23, "tensor": [[2.39, -0.13, 0.01], [-0.04, 2.39, 0.15], [-0.1, 0.09, 1.91]]}, {"site": "Cr", "mean": 2.12, "tensor": [[2.1, 0.23, 0.12], [0.21, 2.04, -0.34], [0.2, -0.08, 2.22]]}, {"site": "P1", "mean": 3.44, "tensor": [[3.38, 0.02, 0.15], [-0.21, 3.75, 0.16], [-0.02, -0.25, 3.2]]}, {"site": "P2", "mean": 3.46, "tensor": [[3.82, 0.28, 0.28], [0.25, 3.14, -0.16], [0.03, -0.28, 3.42]]}, {"site": "O1", "mean": -1.77, "tensor": [[-2.15, -0.44, 0.41], [-0.36, -1.58, 0.45], [0.36, 0.41, -1.58]]}, {"site": "O2", "mean": -1.69, "tensor": [[-1.43, -0.05, -0.01], [0.02, -1.6, -0.67], [0.1, -0.52, -2.03]]}, {"site": "O3", "mean": -1.7, "tensor": [[-2.33, -0.23, 0.14], [-0.24, -1.38, -0.11], [0.21, -0.01, -1.4]]}, {"site": "O4", "mean": -1.77, "tensor": [[-1.16, -0.04, 0.11], [-0.01, -2.6, 0.26], [0.1, 0.27, -1.54]]}, {"site": "O5", "mean": -1.69, "tensor": [[-1.39, -0.08, -0.19], [-0.08, -1.33, 0.39], [-0.16, 0.45, -2.34]]}, {"site": "O6", "mean": -1.77, "tensor": [[-1.87, 0.14, -0.52], [0.18, -1.59, 0.16], [-0.58, 0.27, -1.85]]}, {"site": "O7", "mean": -1.75, "tensor": [[-2.19, 0.28, -0.3], [0.24, -1.74, 0.02], [-0.21, 0.04, -1.3]]}, {"site": "O8", "mean": -1.75, "tensor": [[-1.56, -0.05, -0.22], [-0.03, -2.06, -0.39], [-0.05, -0.39, -1.62]]}]}, "ground_state": {"method": "r²SCAN+U", "program": "dft", "energy_above_hull_meV_per_atom": 30, "magnetic_order": "antiferromagnetic"}, "run_times": {"this_property": ["HSE06 single point (26 atoms, 18 k-points, spin-polarised): 5.8 min on 16 vCPUs (AMD EPYC).", "HSE06 DFPT permittivity and Born charges with their ground state (26 atoms, 18 k-points, further k-points of its own for the field's response, spin-polarised): 6.3 min on 32 vCPUs (AMD EPYC).", "Together these used 4.9 vCPU-hours."]}}